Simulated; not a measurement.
{"formula": "RbCaICl2", "space_group": "P4/mmm", "property": "refractive index and optical absorption", "method": {"name": "r²SCAN+rVV10 by independent particles, moved to HSE06's gap, without excitons, local fields, phonons or spin–orbit coupling", "program": "dft", "known_error": "In our tests on 54 crystals with direct gaps over 1.2 eV, it missed the refractive index measured below the gap by 3% on average, while Abbe numbers were about a quarter too high, and absorption near the edge was often only half the measured."}, "notes": ["The onsets rest on HSE06's gap, which is too narrow in such halides, and leave out excitons, which lower a real edge and so take back part of that error. In our tests on five, that gap lay from 1.5 eV under the measured edge of absorption to 0.3 above it.", "The remaining notes are on the crystal's structure and ground state.", "The gap of a halide in r²SCAN+rVV10 is typically 25 to 35% too narrow, by our tests.", "With spin–orbit coupling a gap in r²SCAN+rVV10 is usually too narrow, so it needn't be nearer the real one than the gap without."], "caution": "Some of these results are doubtful; see the notes after them.", "values": {"refractive_index_at_long_wavelengths": 1.71, "electronic_permittivity": 2.91, "refractive_index_at_589_nm": 1.74, "refractive_index_at_589_nm_by_polarisation": {"across c": 1.73, "along c": 1.76}, "birefringence_at_long_wavelengths": 0.027, "birefringence_at_589_nm": 0.031, "abbe_number": 34, "onset_of_direct_absorption_at_1_per_μm_eV": 5.77, "onset_above_band_gap_eV": 0.18, "onset_of_direct_absorption_at_10_per_μm_eV": 6.13, "direct_absorption_at_589_nm_per_μm": 0, "efficiency_of_an_ideal_solar_cell_0.5_μm_thick_by_direct_absorption_percent": 0.0}, "structure": {"cell": {"a": 5.34, "c": 6.163}, "sites": [["Rb", "1a", 0, 0, 0], ["Ca", "1d", 0.5, 0.5, 0.5], ["I", "1c", 0.5, 0.5, 0], ["Cl", "2e", 0, 0.5, 0.5]], "relaxed_in": "r²SCAN+rVV10", "starting_structure": "a calculated one from the Alexandria database"}, "ground_state": {"method": "r²SCAN+rVV10", "program": "dft", "energy_above_hull_meV_per_atom": 61, "magnetic_order": "none"}, "notes_on_the_results": {"notes": ["Every transition is moved up by 0.53 eV, which makes the least direct gap 5.69 eV, as in HSE06. The band gap in HSE06 is 5.59 eV, and without phonons nothing is absorbed between the two.", "The transition across r²SCAN+rVV10's least direct gap, at Γ, is allowed: its Kane energy 2|p|²/m is 2.05 eV, as a mean over polarisations (0.00 across c and 6.2 along c). Another strong transition lies only 0.07 eV higher, and isn't counted.", "The polarisations' onsets lie close together: their spread, from where one reaches 1 per μm to where all do, is 0.06 eV.", "Up to 13 eV, the mean ε₂, smoothed by 0.1 eV, has peaks of 5.9 at 7.3 eV, 4.3 at 9.0 eV and 3.8 at 9.8 eV.", "Spin–orbit coupling, which is left out, narrows the least direct gap by 0.26 eV, and may move the onsets by as much."]}, "run_times": {"this_property": ["HSE06 single point (5 atoms, 32 k-points): 11 s on 16 vCPUs (Intel Xeon).", "r²SCAN+rVV10 single point with independent-particle optics (5 atoms, 96 k-points, 48-point k-mesh for the optics, 61 bands, k·p interpolation between the k-points): 27 s on 4 vCPUs (Intel Xeon).", "r²SCAN+rVV10 single point with independent-particle optics (5 atoms, 96 k-points, 1 k-point for the optics, 22 empty bands): 15 s on 4 vCPUs (Intel Xeon).", "Together these used 5.7 vCPU-minutes."]}}